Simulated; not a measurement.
{"formula": "CoGe", "space_group": "Pnma", "property": "Raman spectrum", "method": {"name": "harmonic modes at Γ, from force constants by displacements in r²SCAN", "program": "The DFT code, with our own scripts for the modes and their symmetries", "known_error": "In our tests on 11 magnets with a gap, ten of them with a U, half of 62 measured Raman lines were met within 1.2%, and nine in ten within 3.8%."}, "notes": ["Only a few kinds of bond are examined in naming a mode's motion, so it may also stretch others.", "Scattering by magnons is left out.", "The remaining notes are on the crystal's structure and ground state.", "r²SCAN can choose the wrong magnetic order, or give one to a crystal that really has none."], "caution": "The crystal's structure or ground state is in some doubt; see the notes after the results.", "structure": {"cell": {"a": 5.471, "b": 3.121, "c": 6.116}, "sites": [["Co", "4c", 0.0026, 0.25, 0.1984], ["Ge", "4c", 0.1947, 0.25, 0.5659]], "relaxed_in": "r²SCAN", "starting_structure": "a calculated one from the Alexandria database"}, "values": {"lines_allowed_by_symmetry": 12, "strongest_line_cm-1": null, "strongest_line_percent_of_area": null, "strongest_line_efficiency_1e-9_per_cm_per_sr": null, "total_efficiency_1e-9_per_cm_per_sr": null, "lines": [{"frequency_cm-1": 117, "symmetry": "B1g", "kinetic_energy_and_motion": "Ge 58%, Co 42%"}, {"frequency_cm-1": 164, "symmetry": "Ag", "kinetic_energy_and_motion": "Ge 61%, Co 39%"}, {"frequency_cm-1": 174, "symmetry": "B3g", "kinetic_energy_and_motion": "Ge 90%"}, {"frequency_cm-1": 178, "symmetry": "B2g", "kinetic_energy_and_motion": "Ge 74%, Co 26%"}, {"frequency_cm-1": 184, "symmetry": "Ag", "kinetic_energy_and_motion": "Ge 53%, Co 47%"}, {"frequency_cm-1": 211, "symmetry": "B3g", "kinetic_energy_and_motion": "Co 90%"}, {"frequency_cm-1": 222, "symmetry": "Ag", "kinetic_energy_and_motion": "Co 54%, Ge 46%"}, {"frequency_cm-1": 235, "symmetry": "B1g", "kinetic_energy_and_motion": "Co 58%, Ge 42%; stretches Co–Ge"}, {"frequency_cm-1": 252, "symmetry": "B2g", "kinetic_energy_and_motion": "Co 84%, Ge 16%"}, {"frequency_cm-1": 267, "symmetry": "B2g", "kinetic_energy_and_motion": "Ge 81%, Co 19%"}, {"frequency_cm-1": 295, "symmetry": "Ag", "kinetic_energy_and_motion": "Co 59%, Ge 41%; stretches Co–Ge"}, {"frequency_cm-1": 301, "symmetry": "B2g", "kinetic_energy_and_motion": "Co 71%, Ge 29%; stretches Co–Ge"}], "optical_modes_by_where_symmetry_allows_them": {"Raman": "4Ag + 2B1g + 4B2g + 2B3g", "infrared": "3B1u + B2u + 3B3u", "neither Raman nor infrared": "2Au"}}, "ground_state": {"method": "r²SCAN", "program": "dft", "energy_above_hull_meV_per_atom": 0, "magnetic_order": "antiferromagnetic"}, "notes_on_the_results": {"notes": ["The lines' areas aren't calculated. The DFT code gives a magnet's only in a GGA, and in PBEsol without a U this one has no gap, or almost none.", "A separate calculation of its harmonic spectrum, by frozen waves, found no imaginary mode at its own wavevectors.", "The remaining notes are on the crystal's structure and ground state.", "Calculated moments can open a gap as narrow as this crystal's in one that is really a metal, as r²SCAN's do in TaSe₂, though a real gap may also be wider."]}, "run_times": {"this_property": ["r²SCAN finite-difference Γ-point phonons with their ground state (8 atoms, 360 k-points, spin-polarised): 6.1 min on 16 vCPUs (Intel Xeon).", "PBEsol single point (8 atoms, 90 k-points, spin-polarised): 13 s on 4 vCPUs (Intel Xeon).", "Together these used 99 vCPU-minutes."]}}